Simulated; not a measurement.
{"reaction": "Rh(iPr-amd)(CO)2 + H2 → RhH(CO)2 + HiPr-amd", "what": "Exchange of iPr-amd in dicarbonyl(N,N'-diisopropylacetamidinato)rhodium with H2, in the gas", "ligands": {"iPr-amd": "N,N'-diisopropylacetamidinato", "CO": "carbonyl"}, "about": "Each species is calculated as one uncharged molecule in vacuum, in its lowest form found, whatever its form in a real solid, liquid or vapour. Molecules are chosen to fill series, and some have never been made.", "series": ["Exchange of X in Rh(CO)2X with H2, in the gas"], "method": {"program": "The DFT code, in Gaussian basis sets, with all electrons and scalar relativity (X2C).", "structures": "Shapes, conformers and spins were searched with the learned potential OrbMol-v2. The lowest few of each spin were then relaxed in PBE0-D3(BJ), which also gave the harmonic vibrations. That used x2c-TZVPPall on C and H, and the energies' basis on other atoms.", "energies": "Single points on those structures, each with a search for lower electronic states, in x2c-TZVPPall (quadruple zeta from K on) with added diffuse functions, and with no counterpoise correction. Open shells are unrestricted, and so is a singlet where that lowers it. Each species has the spin that is lowest in ωB97M-V, which is the main method. ωB97M(2) is a double hybrid. Its second-order term can fail badly for a partly filled d shell, above all in the first row.", "CCSD(T)": "On restricted Hartree–Fock orbitals, in x2c-TZVPPall, plus MP2's change on going to x2c-QZVPPall with added diffuse functions. Hf to Hg instead have cc-pwCVTZ-PP and cc-pwCVQZ-PP, with core potentials. The valence is correlated, with any shells just under it, and the rest is frozen. It isn't extrapolated to a complete basis.", "thermal_terms": "An ideal gas at 1 bar, of rigid rotors with PBE0-D3(BJ)'s unscaled harmonic vibrations. The entropy of modes under about 100 cm⁻¹ is damped by Grimme's formula. Only one conformer counts, so entropies and free energies of floppy molecules are rough. All the methods share these terms, and the spin–orbit shift.", "charges_and_bond_orders": "Intrinsic charges and spin populations come from the DFT code's own form of intrinsic atomic orbitals, and bond orders are Wiberg–Mayer indices in similar orbitals.", "spin_orbit_coupling": "Its shift is that of self-consistent two-component PBE0, in a triple-zeta basis with spin–orbit core potentials on heavy atoms. A light degenerate radical has its first-order lowering instead, and a free F, Cl or Br atom has its hydride's shift plus that lowering (an atom's from the DFT code's built-in PBE atom)."}, "check_against_measurements": "This reaction counts as unchecked, as the check had too few cases like it. On 30 measured exchange enthalpies (nearly all the mean, per ligand, of replacing all of a centre's halides, methyls or hydrides with HF or water), ωB97M-V is off by a mean of 5 kJ/mol (11%), and passes the marks that were set beforehand.", "check_of_the_search": "Of 139 random reactions that were searched again, with 2.5 times the effort and other random starts, 0 of 263 species and 2 of 32 saddles came out over 4 kJ/mol lower. The largest fall in a barrier was 41 kJ/mol (13%). The reaction enthalpies moved by a mean of 0.1 kJ/mol (0.04%). That leaves out 1 whose repeat hadn't ended.", "doubts": ["Some of these results are doubtful; see the notes after them."], "products_less_reactants": {"enthalpy_at_298_K_kJ_per_mol": {"ωB97M-V": 125.6, "PBE0-D3(BJ)": 129.5, "r²SCAN-D4": 147.2, "ωB97M(2)": 156.8, "CCSD(T)": 151.9}, "agreement": "The 5 values agree on its sign. They span 31 kJ/mol, or 25% of ωB97M-V's.", "its_parts_kJ_per_mol": {"ωB97M-V electronic energy": 114.2, "spin–orbit shift": 0.0, "PBE0-D3(BJ) zero-point energy": 16.7, "heating to 298 K": -5.2}, "PBE0-D3(BJ)_entropy_at_298_K_J_per_mol_K": 92, "ωB97M-V_Gibbs_energy_at_1_bar_kJ_per_mol": {"298 K": 98, "500 K": 77, "700 K": 57}, "D3(BJ)_dispersion's_part_of_PBE0's_value_kJ_per_mol": 22.1}, "barrier": {"path": "One step, in the reactant's spin, in which one molecule of the co-reactant binds to the centre, and passes a hydrogen to the leaving ligand's donor atom. No other mechanism was searched, and one may be faster. Oxidative addition followed by reductive elimination, a common path on a centre with d electrons to spare, wasn't searched.", "search": "It's the lowest found in 32 tries with the learned potential OrbMol-v2, refined in PBE0-D3(BJ). It was followed downhill to both sides in PBE0-D3(BJ) too.", "check_against_measurements": "This kind of step is unchecked, as the check had no such case. A check on 9 measured activation energies (of β-hydride elimination from alkyls of B, Al and Ga, and of the decay of SiH4, Si2H6 and GeH4) missed its marks, as only 5 gave a saddle in PBE0. With ωB97M-V added for such saddles, 9 of the same cases give one, and ωB97M-V is off by a mean of 10 kJ/mol (6.3%), and most on Si2H6, whose saddle lies under its products. Its changes between like molecules are 83% off, and too few are clear for a verdict.", "notes": ["In enthalpy the saddle lies below the separate products, so parting those takes more than this barrier."], "from_the_separate_reactants_to_the_saddle_without_tunnelling": {"enthalpy_at_298_K_kJ_per_mol": {"ωB97M-V": 84.0, "PBE0-D3(BJ)": 75.4, "r²SCAN-D4": 76.0, "ωB97M(2)": 87.2, "CCSD(T)": 87.3}, "agreement": "The 5 values agree on its sign. They span 12 kJ/mol, or 14% of ωB97M-V's.", "its_parts_kJ_per_mol": {"ωB97M-V electronic energy": 78.0, "spin–orbit shift": 0.0, "PBE0-D3(BJ) zero-point energy": 14.3, "heating to 298 K": -8.2}, "PBE0-D3(BJ)_entropy_at_298_K_J_per_mol_K": -124, "ωB97M-V_Gibbs_energy_at_1_bar_kJ_per_mol": {"298 K": 121, "500 K": 146, "700 K": 171}, "D3(BJ)_dispersion's_part_of_PBE0's_value_kJ_per_mol": -5.0}, "saddle_in_PBE0-D3(BJ)": {"imaginary_wavenumber_cm⁻¹": 196, "breaking": [{"bond": "H–H", "length_Å": 0.832, "order": 0.69}, {"bond": "Rh–N", "length_Å": 2.584, "order": 0.07}], "forming": [{"bond": "N–H", "length_Å": 1.818, "order": 0.12}, {"bond": "Rh–H", "length_Å": 1.857, "order": 0.14}], "moving_hydrogen's_intrinsic_charge_e": 0.07, "centre's_intrinsic_charge_e": 0.49, "atoms_Å": "Rh 0.000 0.000 0.000; C -1.538 -2.555 3.538; C -0.377 -1.568 3.573; C -0.804 -0.260 4.220; N 0.092 -1.289 2.237; C 0.943 -2.037 1.585; C 1.633 -3.242 2.160; N 1.199 -1.636 0.337; C 2.127 -2.324 -0.536; C 2.876 -1.328 -1.404; C 1.432 -3.381 -1.387; H -2.347 -2.150 2.927; H -1.923 -2.748 4.542; H -1.233 -3.506 3.098; H 0.423 -1.994 4.195; H -1.185 -0.429 5.229; H 0.034 0.436 4.282; H -1.593 0.209 3.628; H 2.701 -3.047 2.285; H 1.222 -3.509 3.130; H 1.533 -4.101 1.497; H 2.872 -2.832 0.086; H 3.602 -1.839 -2.038; H 2.184 -0.783 -2.051; H 3.402 -0.597 -0.789; H 0.717 -2.919 -2.070; H 2.158 -3.934 -1.987; H 0.887 -4.093 -0.766; C -0.601 -0.551 -1.635; O -0.978 -0.857 -2.666; C -1.007 1.546 -0.189; O -1.619 2.499 -0.302; H 1.009 0.946 1.240; H 0.684 0.351 1.721"}}, "rates": {"method": "Transition-state theory for this one path, with no tunnelling or recrossing, for a free precursor molecule in 100 Pa of the co-reactant. It's capped where the step or its reverse would outrun the collisions of hard spheres 5 Å across. Oxidative addition followed by reductive elimination, a common path on a centre with d electrons to spare, wasn't searched. It's the forward rate alone, in the high-pressure limit, so a small molecule at a reactor's pressure can be far slower, and a surface far faster. The rates aren't checked against measurements, and an error of 10 kJ/mol changes one 8-fold at 300 °C. The methods share their entropies, whose error can be tenfold too, and isn't in the spread.", "200 °C": {"log10_of_the_rate_per_s": {"ωB97M-V": -5.7, "PBE0-D3(BJ)": -4.8, "r²SCAN-D4": -4.8, "ωB97M(2)": -6.1, "CCSD(T)": -6.1}, "spread_across_methods_in_powers_of_ten": 1.3, "in_ωB97M-V": {"set_by": "the saddle", "ΔH_kJ_per_mol": 82, "log10_of_the_prefactor_of_exp(−ΔH/RT)_per_s": 3.3}}, "300 °C": {"log10_of_the_rate_per_s": {"ωB97M-V": -4.0, "PBE0-D3(BJ)": -3.3, "r²SCAN-D4": -3.3, "ωB97M(2)": -4.3, "CCSD(T)": -4.3}, "spread_across_methods_in_powers_of_ten": 1.1, "in_ωB97M-V": {"set_by": "the saddle", "ΔH_kJ_per_mol": 81, "log10_of_the_prefactor_of_exp(−ΔH/RT)_per_s": 3.3}}, "400 °C": {"log10_of_the_rate_per_s": {"ωB97M-V": -2.8, "PBE0-D3(BJ)": -2.2, "r²SCAN-D4": -2.2, "ωB97M(2)": -3.1, "CCSD(T)": -3.1}, "spread_across_methods_in_powers_of_ten": 0.9, "in_ωB97M-V": {"set_by": "the saddle", "ΔH_kJ_per_mol": 80, "log10_of_the_prefactor_of_exp(−ΔH/RT)_per_s": 3.4}}}, "species": [{"species": "Rh(iPr-amd)(CO)2", "name": "dicarbonyl(N,N'-diisopropylacetamidinato)rhodium", "formula": "C10H17N2O2Rh", "spin": "singlet", "spins_tried": ["singlet", "triplet"], "starts_relaxed": {"by the learned potential": 38, "by DFT, until clearly higher": 4}, "in_PBE0-D3(BJ)": {"bonds_to_the_centre": [{"ligand": "iPr-amd", "count": 1, "binds": "by 2 of its 2 possible donor atoms", "distances_Å": {"Rh–N": [2.068, 2.072]}, "sum_of_those_bonds'_orders": 0.78, "ligand's_intrinsic_charge_e": -0.33}, {"ligand": "CO", "count": 2, "distances_Å": {"Rh–C": 1.844}, "bond_order": 1.02, "relaxed_force_constant_N_per_m": 331, "ligand's_intrinsic_charge_e": -0.06}], "angles_degrees": {"C–Rh–C": [90], "C–Rh–N": [103, 104, 167], "N–Rh–N": [63]}, "centre's_charge_e": {"intrinsic": 0.45, "Bader": 0.65}, "dipole_moment_D": 3.99, "highest_filled_level_eV": -5.89, "orbital_gap_eV": 4.61, "zero_point_energy_kJ_per_mol": 687.0, "entropy_at_298_K_J_per_mol_K": 575, "strongest_harmonic_infrared_bands_[cm⁻¹,km/mol]": [[1552, 169], [1568, 259], [2090, 955], [2155, 689], [3130, 107]], "atoms_Å": "Rh 0.000 0.000 0.000; C -1.560 -0.510 3.406; C -0.092 -0.818 3.168; C 0.799 0.310 3.671; N 0.125 -1.077 1.766; C 1.068 -1.860 1.266; C 1.974 -2.749 2.055; N 1.112 -1.743 -0.054; C 2.157 -2.290 -0.885; C 3.314 -1.311 -1.045; C 1.582 -2.685 -2.233; H -1.851 0.403 2.881; H -1.756 -0.362 4.469; H -2.188 -1.323 3.042; H 0.147 -1.725 3.734; H 0.619 0.511 4.729; H 1.855 0.064 3.541; H 0.597 1.225 3.109; H 2.994 -2.359 2.037; H 1.658 -2.828 3.092; H 1.996 -3.748 1.621; H 2.543 -3.198 -0.405; H 4.105 -1.736 -1.666; H 2.964 -0.391 -1.520; H 3.742 -1.043 -0.077; H 1.185 -1.808 -2.749; H 2.350 -3.130 -2.868; H 0.768 -3.400 -2.111; C 0.151 0.651 -1.719; O 0.260 1.053 -2.781; C -1.026 1.466 0.452; O -1.646 2.379 0.738"}}, {"species": "H2", "name": "hydrogen", "formula": "H2", "smiles": "[H][H]", "spin": "singlet"}, {"species": "RhH(CO)2", "name": "dicarbonylhydridorhodium", "formula": "C2HO2Rh", "spin": "singlet", "spins_tried": ["singlet", "triplet"], "starts_relaxed": {"by the learned potential": 22, "by DFT, until clearly higher": 11}, "in_PBE0-D3(BJ)": {"bonds_to_the_centre": [{"ligand": "H", "count": 1, "distances_Å": {"Rh–H": 1.515}, "bond_order": 0.87, "relaxed_force_constant_N_per_m": 295, "ligand's_intrinsic_charge_e": -0.01}, {"ligand": "CO", "count": 2, "distances_Å": {"Rh–C": 1.893}, "bond_order": 0.87, "relaxed_force_constant_N_per_m": 237, "ligand's_intrinsic_charge_e": -0.06}], "angles_degrees": {"C–Rh–C": [154], "C–Rh–H": [82]}, "centre's_charge_e": {"intrinsic": 0.12, "Bader": 0.26}, "dipole_moment_D": 1.54, "highest_filled_level_eV": -6.61, "orbital_gap_eV": 3.95, "zero_point_energy_kJ_per_mol": 60.6, "entropy_at_298_K_J_per_mol_K": 331, "strongest_harmonic_infrared_bands_[cm⁻¹,km/mol]": [[164, 12], [416, 108], [2105, 1925], [2185, 63], [2248, 22]], "atoms_Å": "Rh 0.000 0.000 0.000; H 1.392 -0.580 -0.145; C 0.860 1.545 -0.677; O 1.507 2.430 -0.972; C -0.192 -1.450 1.201; O -0.146 -2.276 1.980"}}, {"species": "HiPr-amd", "name": "N,N'-diisopropylacetamidine", "formula": "C8H18N2", "smiles": "CC(=NC(C)C)NC(C)C", "spin": "singlet"}], "notes_on_the_results": {"doubts": ["ωB97M-V's reaction energy is 26 kJ/mol below CCSD(T)'s 141 (both electronic), so the main value is unsure."]}, "run_times": ["search over shapes, conformers and spins, with the learned potential OrbMol-v2, 4 runs (2 to 32 atoms): 10 to 472 s each on 4 vCPUs (AMD EPYC).", "PBE0-D3(BJ) relaxations and vibrations, in the DFT code, 2 runs (28 to 32 atoms): 95 to 1,221 s each on 16 vCPUs (AMD EPYC).", "single points in four functionals, with PBE0's charges and bond orders, in the DFT code, 3 runs (28 to 34 atoms): 60 to 373 s each on 16 vCPUs (AMD EPYC).", "PBE0-D3(BJ) relaxations and vibrations, in the DFT code, 2 runs (2 to 6 atoms): 3 to 1,286 s each on 4 vCPUs (AMD EPYC).", "single points in four functionals, with PBE0's charges and bond orders, in the DFT code, 2 runs (2 to 6 atoms): 10 to 144 s each on 4 vCPUs (AMD EPYC).", "PBE0 single points without and with spin–orbit coupling, in the DFT code, 2 runs (32 to 34 atoms): 27 to 28 s each on 16 vCPUs (AMD EPYC).", "CCSD(T) in a triple-zeta basis, and MP2 in a quadruple-zeta one, in the DFT code, 2 runs (28 to 32 atoms): 29 to 84 s each on one H200.", "PBE0 single points without and with spin–orbit coupling, in the DFT code, 2 runs (2 to 6 atoms): 3 to 10 s each on 4 vCPUs (AMD EPYC).", "CCSD(T) in a triple-zeta basis, and MP2 in a quadruple-zeta one, in the DFT code (2 atoms): 3 s on 4 vCPUs (AMD EPYC).", "CCSD(T) in a triple-zeta basis, and MP2 in a quadruple-zeta one, in the DFT code (6 atoms): 28 s on 8 vCPUs (AMD EPYC).", "PBE0 single points without and with spin–orbit coupling, in the DFT code (28 atoms): 14 s on 8 vCPUs (AMD EPYC).", "search for the saddle point, with the learned potential OrbMol-v2 (34 atoms): 936 s on 4 vCPUs (AMD EPYC).", "PBE0-D3(BJ) saddle search and vibrations, in the DFT code (34 atoms): 1,032 s on 16 vCPUs (AMD EPYC).", "CCSD(T) in a triple-zeta basis, and MP2 in a quadruple-zeta one, in the DFT code (34 atoms): 164 s on one H100."]}